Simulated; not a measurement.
{"formula": "SrRu2IrGa4", "space_group": "R-3m", "property": "Mössbauer parameters", "of": {"nucleus": "99Ru"}, "method": {"name": "r²SCAN", "program": "dft", "known_error": "In our tests its isomer shifts missed 11 measured ones by 0.06 mm/s on average, of a range of 1.9."}, "notes": ["The parameters are for atoms at rest. Velocities are for the γ ray of 89.4 keV. The coupling is eQVzz, for the excited level's tabulated quadrupole moment Q of +231 mb (Stone, IAEA, INDC(NDS)-0833, 2021).", "The isomer shift is against Ru metal, from the density at the nucleus by a straight line that is fitted to the measured shifts of 11 sites. Four of those are complex ions, which we calculated in salts of our own choice. We haven't compared this nucleus's calculated couplings with measured ones.", "Spin–orbit coupling is left out, which can move the gradients at and beside Ir. In our tests it moved some heavy elements' by next to nothing, and Bi's in Bi₂Se₃ by over half."], "caution": "Some of these results are doubtful; see the notes after them.", "structure": {"cell": {"a": 4.214, "c": 27.794}, "sites": [["Sr", "3a", 0, 0, 0], ["Ru", "6c", 0, 0, 0.2298], ["Ir", "3b", 0, 0, 0.5], ["Ga", "6c", 0, 0, 0.1328], ["Ga", "6c", 0, 0, 0.4087]], "relaxed_in": "r²SCAN", "starting_structure": "a calculated one from the Alexandria database"}, "values": {"sites": {"Ru": {"isomer_shift_mm_per_s": -0.52, "quadrupole_coupling_mm_per_s": 0.08, "Vzz_1e21_V_per_m2": 1.09, "asymmetry": 0, "Vzz_axis": "along c (towards a neighbouring Ga)"}}}, "ground_state": {"method": "r²SCAN", "program": "dft", "energy_above_hull_meV_per_atom": 109, "magnetic_order": "none"}, "notes_on_the_results": {"notes": ["At Ru, a coarser mesh of k-points changes the quadrupole coupling by 0.01 mm/s.", "By Löwdin's projections, Ru's d orbitals hold 7.54 electrons, and dxy + dx²−y² − (dxz + dyz)/2 − dz² is +0.04, with z along the axis of Vzz. These counts move charge from anions to cations, so they compare only between sites with like neighbours, and to about 0.03 electron. A positive imbalance makes Vzz more positive, but uneven p orbitals, which aren't counted, often outweigh it."]}, "run_times": {"this_property": ["r²SCAN single point with electric field gradients (8 atoms, 3,267 k-points): 25 s on 16 vCPUs (Intel Xeon).", "r²SCAN single point with electric field gradients (8 atoms, 1,350 k-points): 33 s on 4 vCPUs (Intel Xeon).", "r²SCAN single point (8 atoms, 722 k-points): 37 s on 4 vCPUs (Intel Xeon).", "Together these used 11 vCPU-minutes."]}}